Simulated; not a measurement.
{"formula": "Co4Ga", "space_group": "I4/m", "property": "surface energy and work function", "of": {"face": "(1 1 0)", "terminations": ["Co, with Co at 0.77 Å, Co at 1.55 Å and Co at 2.32 Å beneath it as cut", "Ga, with Co at 0.82 Å beneath it as cut"]}, "method": {"name": "r²SCAN on a slab", "program": "dft", "known_error": "In our r²SCAN tests on four faces of Fe and Ni, work functions were 0.25 to 1.0 eV too low, and Fe's mean surface energy matched measurement; other magnets' are untested."}, "notes": ["The slab was started in the crystal's magnetic order, and no other was tried at the face.", "The surface stress is rough: in our test on one face of a metal, it went from 0.8 to 1.9 N/m with the mesh and the thickness.", "The moments are sizes, for each element's outermost atoms, however deep those lie. Each is within a sphere whose radius is about 0.4 of its atom's shortest bond, so a change in that bond at the face changes the value by that alone.", "The cut breaks 41.8 Co–Ga (2.52 to 2.55 Å) and 27.9 Co–Co (2.53 to 2.57 Å) bonds per nm², for the two new faces together.", "The slab's two sides differ, so its energy and stress are their means, and any pair of numbers is in the order of the terminations.", "The slab is bare and stoichiometric. A learned potential (PET-OMat) chose its cut and starting positions, from which r²SCAN relaxed it, with its middle held. A reconstruction may have been missed, and no other thickness was tried.", "The remaining notes are on the crystal's structure and ground state.", "r²SCAN puts the magnetic metals Cr, Fe and Co too low in energy beside many of their compounds, so one that has been made can seem unstable, most of all where that element is among its competing phases.", "r²SCAN can give a metal moments that are too large, or that the real one lacks, and can choose the wrong order."], "structure": {"cell": {"a": 5.612, "c": 3.616}, "sites": [["Co", "8h", 0.1959, 0.4032, 0], ["Ga", "2a", 0, 0, 0]], "relaxed_in": "r²SCAN", "starting_structure": "a guess, made by putting other elements into a known structure and scaling its cell", "slab": {"atoms": 15, "thickness_A": 11.9, "surface_cell": {"a": 3.62, "b": 4.36, "gamma": 65.5}}}, "values": {"mean_surface_energy_J_per_m2": 2.16, "work_function_eV": [4.37, 4.33], "mean_tensile_surface_stress_averaged_over_directions_N_per_m": 2.2, "outer_atoms_move_out_from_slab_middle_A": [{"Co": -0.17}, {"Ga": -0.11}], "moment_within_spheres_of_topmost_atoms_μB": [{"Co": 2.15}, {"Co": 1.73}], "their_moment_within_spheres_in_the_crystal_μB": [{"Co": 1.78}, {"Co": 1.78}]}, "ground_state": {"method": "r²SCAN", "program": "dft", "energy_above_hull_meV_per_atom": 44, "magnetic_order": "ferromagnetic"}, "notes_on_the_results": {"notes": ["Another cut of this face gives 2.16 J/m²."]}, "run_times": {"this_property": ["The learned potential PET-OMat, first guess at the structure, which DFT may not use (5 atoms): 8 s on 4 vCPUs (AMD EPYC).", "The learned potential PET-OMat, screening and relaxations of candidate slabs, 3 runs (at most 96 atoms): from 23 s (1 face) to 2.1 min (15 faces) on 16 vCPUs, summing to 3.1 min.", "r²SCAN relaxation in a fixed cell, 5 runs (spin-polarised, cell with vacuum): from 61 s (15 atoms, 100 k-points, 6 steps) to 3.2 min (40 atoms, 45 k-points, 4 steps) on 16 vCPUs (AMD EPYC), summing to 11 min.", "r²SCAN single point, 10 runs (spin-polarised): from 39 s (5 atoms, 3,744 k-points) to 3.9 min (40 atoms, 91 k-points, cell with vacuum) on 16 vCPUs (AMD EPYC), summing to 18 min.", "Together these used 8.5 vCPU-hours.", "These runs were for 5 cuts of its faces together."]}}